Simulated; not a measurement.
{"formula": "RbSrBiBr6", "space_group": "P-31c", "property": "effective masses", "method": {"name": "r²SCAN+rVV10 without spin–orbit coupling or phonons, as the bare bands' conductivity masses, averaged over each edge's carriers at 300 K", "program": "The DFT code and BoltzTraP2 26.3.1"}, "notes": ["A carrier's mass is the harmonic mean over directions.", "The distance to the next band is the least at one k-point, among the states within 0.1 eV of the edge.", "Spin–orbit coupling on its heavy atoms can change the masses markedly.", "Coordinates of k are in the reciprocal axes of the conventional cell.", "The remaining notes are on the crystal's structure and ground state.", "Without spin–orbit coupling, the gap in r²SCAN+rVV10 of a compound of Pb, Bi or Po can be far wider than the real one, as it is in PbTe and Bi₂Te₃.", "With spin–orbit coupling a gap in r²SCAN+rVV10 is usually too narrow, so it needn't be nearer the real one than the gap without."], "caution": "Some of these results are doubtful; see the notes after them.", "structure": {"cell": {"a": 7.692, "c": 13.911}, "sites": [["Rb", "2b", 0, 0, 0], ["Sr", "2c", "1/3", "2/3", 0.25], ["Bi", "2d", "2/3", "1/3", 0.25], ["Br", "12i", 0.0167, 0.38, 0.6294]], "relaxed_in": "r²SCAN+rVV10", "starting_structure": "a calculated one from the Alexandria database"}, "values": {"electron_mass_mₑ": 8.2, "electron_masses_by_direction_mₑ": {"in the ab plane": 6.5, "along c": 17}, "electron_density_of_states_mass_mₑ": 13, "effective_density_of_conduction_states_at_300_K_per_cm3": 1.2e+21, "conduction_bottom_at": "near k = (0.25, 0.25, 0.15)", "distance_to_the_next_conduction_band_eV": 0.0, "hole_mass_mₑ": 18, "hole_masses_by_direction_mₑ": {"in the ab plane": 17, "along c": 21}, "hole_density_of_states_mass_mₑ": 18, "effective_density_of_valence_states_at_300_K_per_cm3": 1.9e+21, "valence_top_at": "M", "distance_to_the_next_valence_band_eV": 0.0}, "ground_state": {"method": "r²SCAN+rVV10", "program": "dft", "energy_above_hull_meV_per_atom": 38, "magnetic_order": "none"}, "notes_on_the_results": {"notes": ["The valence band comes within 0.02 eV of its top at a point near k = (0.25, 0.25, 0.15) too."], "on_the_method": {"known_error": "We have no test on bands as narrow as its electrons' and holes', whose masses depend strongly on the functional, and whose real carriers often hop as small polarons."}}, "run_times": {"this_property": ["r²SCAN+rVV10 single point with band energies, 6 runs (18 atoms, 18 k-points): from 11 s (bands at 12 k-points) to 2.1 min (bands at 320 k-points) on 16 vCPUs (Intel Xeon), summing to 5.0 min.", "r²SCAN+rVV10 single point with band energies (18 atoms, 18 k-points, bands at 2 k-points): 40 s on 4 vCPUs (Intel Xeon).", "BoltzTraP2, band interpolation and Boltzmann transport (18 atoms, 13 bands, 213 irreducible k-points): 7 s on 4 vCPUs (AMD EPYC).", "Together these used 83 vCPU-minutes."]}}